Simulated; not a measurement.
{"material": "amorphous Hf₆₀Al₁₅Zr₁₃Y₁₂ oxide", "family": "amorphous high-κ oxides", "design": {"base": "Hf", "second": "Zr", "second_percent": 13, "third": "Y", "third_percent": 12, "fourth": "Al", "fourth_percent": 15, "nitrogen": 0}, "nominal_atomic_percent": {"Al": 5.24, "Hf": 20.94, "O": 65.1, "Y": 4.19, "Zr": 4.54}, "method": "One cell of this glass, which learned potentials quenched from the melt and DFT then relaxed. One cell's values scatter about the glass's. Springs kept the hot anions from pairing. So fast a quench leaves more disorder than a real glass has, and the composition may really crystallise or unmix. VASP then calculated the cells in r²SCAN+rVV10 at one k-point, without spin. A cell counts as relaxed if no force is over 0.15 eV/Å. A learned potential proposes how the ions follow a strain or a field, and directions in which it slides are pinned. That can leave one cell's modulus a fifth too high. The moduli are Voigt's averages, an upper bound. Neighbours are counted within 1.32 times the cation's usual distance to its three nearest anions, and their means are over the cations. The mean bond length averages each kind of bond's median. The formation energy is from the elements' crystals and molecules, whose runs had their own cutoff and k-meshes, with no correction. The electrons' responses are plain r²SCAN's. The spectrum is of independent electrons on a finer mesh, with the empty bands raised by HSE06's shift. Tauc's line is fitted where α is 30,000 to 200,000 per cm, and no gap is given where it ends well below the cells' lowest transitions. The index is at 633 nm, from ε∞ in a finite field, with that spectrum's dispersion.", "check_against_measurements": {"summary": "Against measurements on dense films and bulk glasses of oxides and oxynitrides, this method's mean error, and its root-mean-square error in a change, were: density 1% low and 5% (45 cases); Young's modulus 18% low and 21% (29 cases); index 1% high and 3% (34 cases); dielectric constant κ 3% low and 37% (76 cases); Tauc gap 13% low and 23% (31 cases, and 1 with no value). Over amorphous materials of all sorts, they were 1% high and 2% for 50 bond lengths, and 1% high and 13% for 53 coordination numbers. No formation energy or thermal conductivity was compared.", "properties": {"density": {"bar": "met", "least_change_taken_as_resolved": "12%"}, "Young's modulus": {"bar": "missed, with an error in a change of 21% (23% among films), against a bar of 11% and 64% for predicting no change", "least_change_taken_as_resolved": "26%"}, "refractive index": {"bar": "missed, with an error in a change of 4.1% among films, against a bar of 3.5% and 19% for predicting no change", "least_change_taken_as_resolved": "7%"}, "dielectric constant κ": {"bar": "missed, with an error in a change of 37% (45% among films), against a bar of 15% and 90% for predicting no change", "least_change_taken_as_resolved": "57%"}, "Tauc gap": {"bar": "missed, with an error in a change of 23%, against a bar of 9% and 39% for predicting no change", "least_change_taken_as_resolved": "26%"}, "mean bond length": {"bar": "missed, with an error in a change of 2.7% among films, against a bar of 2% and 22% for predicting no change", "least_change_taken_as_resolved": "4%"}, "mean coordination number": {"bar": "missed, with an error in a change of 13% (15% among films), against a bar of 10% and 69% for predicting no change", "least_change_taken_as_resolved": "17%"}}}, "atoms_in_the_cell": {"Al": 4, "Hf": 21, "O": 64, "Y": 4, "Zr": 5}, "density_g_per_cm3": 8.161, "youngs_modulus_gpa": 158.437, "mean_coordination": 6.294, "mean_bond_length_angstrom": 2.119, "formation_energy_ev_per_atom": -3.708, "static_dielectric_constant": 24.686, "refractive_index": 2.102, "tauc_gap_ev": 5.361, "bulk_modulus_gpa": 171.466, "shear_modulus_gpa": 58.855, "electronic_dielectric_constant": 4.291, "hse06_gap_between_levels_at_gamma_ev": 5.215, "failures": [], "structure_from_the_learned_potential": {"cubic_cell_side_angstrom": 10.52, "positions_angstrom": {"Al": [[0.139, 0.318, 7.557], [6.899, 2.069, 1.883], [9.352, 2.924, 7.929], [9.158, 4.991, 5.807]], "Hf": [[1.556, 2.64, 5.68], [3.64, 4.095, 8.978], [1.839, 5.787, 1.042], [6.445, 2.434, 9.315], [9.067, 0.715, 0.098], [9.499, 3.489, 2.83], [3.05, 7.962, 9.306], [6.057, 3.44, 6.286], [9.163, 8.071, 6.214], [8.758, 5.094, 0.229], [6.086, 9.663, 9.684], [0.765, 0.509, 3.021], [3.626, 0.637, 8.097], [1.102, 2.732, 0.276], [4.594, 1.02, 4.056], [3.523, 8.388, 2.529], [9.922, 8.224, 2.509], [9.727, 8.298, 9.746], [3.68, 5.814, 6.273], [3.761, 0.77, 0.846], [3.62, 4.28, 3.333]], "O": [[7.447, 0.434, 1.468], [3.331, 2.548, 4.422], [0.259, 2.428, 4.039], [1.848, 1.161, 1.327], [2.911, 2.218, 9.735], [7.559, 0.68, 9.249], [4.847, 2.401, 7.804], [1.719, 1.224, 7.34], [0.951, 7.347, 9.317], [7.61, 9.361, 5.924], [1.581, 0.612, 4.862], [10.143, 10.181, 9.104], [7.705, 4.038, 5.322], [5.146, 1.88, 2.183], [5.169, 7.804, 9.343], [2.866, 9.127, 7.549], [10.33, 6.276, 6.359], [5.172, 0.987, 9.906], [6.115, 10.035, 3.87], [2.599, 3.955, 7.147], [6.113, 1.717, 5.288], [7.983, 7.737, 2.949], [9.892, 4.963, 4.181], [5.467, 7.338, 2.222], [2.171, 4.667, 4.861], [2.427, 3.917, 1.763], [8.598, 7.752, 8.193], [8.051, 4.897, 2.162], [10.046, 9.575, 0.991], [10.482, 4.305, 1.137], [5.241, 3.811, 10.219], [3.665, 5.792, 10.471], [7.01, 5.804, 10.039], [2.248, 7.174, 5.695], [10.161, 2.19, 9.435], [9.432, 1.37, 6.852], [5.385, 4.661, 2.427], [3.952, 0.197, 5.882], [2.983, 6.249, 2.92], [10.072, 1.818, 1.572], [7.916, 2.349, 3.269], [1.466, 8.988, 3.203], [10.357, 3.734, 6.633], [10.088, 7.785, 4.467], [9.401, 4.638, 8.881], [5.206, 4.918, 7.606], [0.228, 9.362, 6.569], [9.442, 6.902, 0.634], [5.457, 9.996, 7.765], [2.554, 7.831, 0.824], [0.561, 6.574, 2.398], [7.682, 2.829, 0.423], [7.631, 8.813, 0.095], [5.012, 9.531, 1.054], [3.015, 6.236, 8.118], [1.695, 4.487, 9.821], [9.518, 10.235, 3.528], [3.172, 10.032, 9.788], [5.0, 4.769, 4.994], [7.855, 6.416, 5.917], [7.528, 3.135, 7.767], [3.464, 10.483, 2.743], [3.941, 8.613, 4.521], [5.2, 7.3, 6.397]], "Y": [[6.639, 6.595, 7.982], [6.935, 5.793, 3.807], [0.839, 5.436, 8.018], [8.25, 0.855, 4.97]], "Zr": [[0.984, 6.294, 4.361], [6.784, 9.105, 2.14], [5.526, 9.202, 5.874], [5.452, 5.753, 0.754], [2.24, 9.317, 5.628]]}}, "structure_relaxed_by_dft": {"cubic_cell_side_angstrom": 10.502, "positions_angstrom": {"Al": [[0.126, 0.329, 7.555], [6.85, 2.104, 1.882], [9.332, 2.925, 7.91], [9.148, 4.976, 5.783]], "Hf": [[1.558, 2.63, 5.657], [3.63, 4.093, 8.95], [1.821, 5.776, 1.019], [6.433, 2.44, 9.295], [9.034, 0.697, 0.112], [9.47, 3.478, 2.829], [3.06, 7.93, 9.302], [6.044, 3.429, 6.259], [9.154, 8.058, 6.196], [8.736, 5.071, 0.231], [6.087, 9.662, 9.689], [0.743, 0.495, 2.999], [3.619, 0.643, 8.099], [1.095, 2.718, 0.269], [4.543, 0.974, 4.066], [3.514, 8.354, 2.541], [9.903, 8.192, 2.499], [9.723, 8.279, 9.735], [3.677, 5.797, 6.248], [3.75, 0.776, 0.849], [3.618, 4.253, 3.303]], "O": [[7.387, 0.468, 1.439], [3.324, 2.539, 4.419], [0.25, 2.408, 4.022], [1.833, 1.149, 1.321], [2.901, 2.199, 9.707], [7.543, 0.698, 9.215], [4.849, 2.396, 7.795], [1.707, 1.209, 7.326], [0.97, 7.295, 9.345], [7.595, 9.333, 5.917], [1.599, 0.611, 4.829], [10.121, 10.158, 9.095], [7.7, 4.016, 5.297], [5.099, 1.907, 2.208], [5.188, 7.775, 9.362], [2.866, 9.09, 7.555], [10.323, 6.269, 6.336], [5.165, 1.0, 9.9], [6.12, 10.036, 3.87], [2.602, 3.93, 7.122], [6.078, 1.707, 5.273], [7.963, 7.714, 2.942], [9.89, 4.951, 4.167], [5.458, 7.342, 2.234], [2.171, 4.65, 4.842], [2.421, 3.893, 1.737], [8.607, 7.724, 8.179], [8.035, 4.884, 2.16], [10.075, 9.566, 1.007], [10.462, 4.296, 1.137], [5.227, 3.829, 10.194], [3.637, 5.804, 10.433], [7.006, 5.805, 10.021], [2.269, 7.173, 5.669], [10.127, 2.184, 9.412], [9.406, 1.371, 6.841], [5.377, 4.668, 2.398], [3.932, 0.211, 5.917], [2.986, 6.231, 2.926], [10.039, 1.813, 1.566], [7.888, 2.336, 3.256], [1.461, 8.959, 3.216], [10.343, 3.726, 6.614], [10.072, 7.773, 4.454], [9.378, 4.634, 8.856], [5.191, 4.906, 7.58], [0.227, 9.35, 6.566], [9.423, 6.885, 0.64], [5.447, 9.971, 7.78], [2.564, 7.822, 0.837], [0.571, 6.556, 2.388], [7.665, 2.855, 0.423], [7.689, 8.854, 0.087], [5.026, 9.526, 1.067], [3.012, 6.21, 8.092], [1.686, 4.464, 9.795], [9.472, 10.202, 3.513], [3.198, 9.994, 9.783], [4.991, 4.754, 4.967], [7.85, 6.395, 5.901], [7.512, 3.15, 7.748], [3.439, 10.451, 2.717], [3.955, 8.657, 4.524], [5.205, 7.274, 6.379]], "Y": [[6.652, 6.562, 7.962], [6.9, 5.799, 3.794], [0.837, 5.418, 7.998], [8.217, 0.861, 4.955]], "Zr": [[0.995, 6.285, 4.348], [6.779, 9.115, 2.165], [5.516, 9.182, 5.896], [5.433, 5.777, 0.732], [2.22, 9.31, 5.644]]}}, "run_times": ["melt and quench on the learned potential PET-MAD-S 1.6 (with VASP's single points, to correct its pressure), 6 runs (98 to 103 atoms): 4,875 to 6,745 s each on 4 vCPUs (AMD EPYC).", "r²SCAN+rVV10 relaxation in VASP, 6 runs (98 to 103 atoms): 291 to 931 s each on 16 vCPUs (AMD EPYC).", "r²SCAN response to a field in VASP, 4 runs (98 to 103 atoms): 769 to 2,167 s each on 16 vCPUs (AMD EPYC, Intel Xeon).", "r²SCAN+rVV10 force constants in VASP, 4 runs (98 to 103 atoms): 452 to 632 s each on 16 vCPUs (AMD EPYC).", "r²SCAN+rVV10 elastic constants in VASP, 6 runs (98 to 103 atoms): 741 to 1,212 s each on 16 vCPUs (AMD EPYC, Intel Xeon).", "HSE06 levels in VASP, 4 runs (98 to 103 atoms): 154 to 320 s each on 16 vCPUs (AMD EPYC, Intel Xeon).", "r²SCAN optical spectrum in VASP, 4 runs (98 to 103 atoms): 518 to 823 s each on 16 vCPUs (AMD EPYC, Intel Xeon)."]}